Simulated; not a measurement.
{"formula": "Y6PtTe5", "space_group": "C2/m", "property": "plasma frequency and Fermi velocity", "method": {"name": "r²SCAN+rVV10", "program": "The DFT code and BoltzTraP2 26.3.1", "known_error": "In our tests on 28 metals, its plasma frequencies missed the measured ones by 13% in the median and were mostly too high, most of all in the magnets Fe and FeSn, at 1.7 and 2.6 times the measured."}, "notes": ["BoltzTraP2 interpolated the bands from 4069 irreducible k-points. The sums over the Fermi surface are at 300 K, without spin–orbit coupling. The plasma frequency is Drude's, unscreened. All electrons are taken to have one mean free path λ, which isn't calculated. Correlations that make electrons heavier are left out."], "caution": "Some of these results are doubtful; see the notes after them.", "values": {"plasma_frequency_eV": 1.28, "rms_fermi_velocity_1e5_m_per_s": 2.76, "resistivity_times_mean_free_path_1e-16_ohm_m2": 92.0, "lowest_plasma_frequency_eV": 1.21, "highest_plasma_frequency_eV": 1.35, "resistivity_times_mean_free_path_along_best_axis_1e-16_ohm_m2": 82.2, "resistivity_times_mean_free_path_along_worst_axis_1e-16_ohm_m2": 99.9}, "structure": {"cell": {"a": 7.55, "b": 13.033, "c": 7.505, "beta": 109.45}, "sites": [["Y", "4i", 0.2199, 0, 0.766], ["Y", "8j", 0.2233, 0.1495, 0.2252], ["Pt", "2a", 0, 0, 0], ["Te", "2d", 0, 0.5, 0.5], ["Te", "4g", 0, 0.3355, 0], ["Te", "4h", 0, 0.1801, 0.5]], "relaxed_in": "r²SCAN+rVV10", "starting_structure": "a calculated one from the Alexandria database"}, "ground_state": {"method": "r²SCAN+rVV10", "program": "dft", "energy_above_hull_meV_per_atom": 0, "magnetic_order": "none"}, "notes_on_the_results": {"notes": ["The plasma frequency is 1.35 eV along a, 1.28 along b and 1.21 normal to the ab plane, with a root mean square of 1.28. On their own k-mesh, these sums have 0.24 states per eV and atom at the Fermi level.", "The resistivity times λ is 82.2 × 10⁻¹⁶ Ω m² at 18° from the normal to the bc plane, 96.0 along b and 99.9 at 18° from c, with a harmonic mean of 92.0.", "In this method it has few carriers, whose number rests on a slight overlap of the bands, so these figures are only rough."]}, "run_times": {"this_property": ["r²SCAN+rVV10 single point with band energies, 11 runs (12 atoms, 135 k-points): from 15 s (bands at 68 k-points) to 83 s (bands at 1,357 k-points) on 16 vCPUs, summing to 8.1 min.", "BoltzTraP2, band interpolation and Boltzmann transport, 4 runs (12 atoms, 6 bands): from 3 s (68 irreducible k-points) to 7 s (1,241 irreducible k-points) on 4 vCPUs (AMD EPYC), summing to 16 s.", "BoltzTraP2, band interpolation and Boltzmann transport (12 atoms, 6 bands, 4,069 irreducible k-points): 52 s on 32 vCPUs (AMD EPYC).", "Together these used 2.6 vCPU-hours."]}}